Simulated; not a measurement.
{"formula": "BaAgSeF", "space_group": "P4/nmm", "property": "thermal expansion", "method": {"name": "the quasi-harmonic approximation to first order (Grüneisen's relation), by finite displacements in r²SCAN", "program": "The DFT code for the forces and stresses, with our own scripts for the phonons and their sums", "known_error": "In our test of r²SCAN on 31 insulators without moments, mostly simple and all bonded in three dimensions, the mean coefficient near 300 K was typically 9% from the measured one, and nine in ten were within 20%, while the seven whose axes were compared, all uniaxial, were typically 1 × 10⁻⁶/K off along an axis and 4 at worst, which a crystal that expands more may exceed."}, "notes": ["The phonons are frozen waves at 6 special wavevectors, in supercells of up to 32 atoms, with the crystal pulled and pushed by up to 0.8%.", "The modes and the stiffness are kept as at 0 K, so above 300 K a real crystal's coefficient usually rises further than these do.", "The listed modes are at the volume of 0 K, and their Grüneisen parameters are for pressure from all sides. A single mode's is less sure than a group's, above all at a low frequency.", "Left out are defects, melting and other changes of phase, and any anharmonicity beyond the modes' shift with strain.", "A mean coefficient is over the directions, and at one temperature unless a range is named. The bulk moduli are Reuss's bound. Those at 0 and 300 K are the static lattice's at those temperatures' volumes, so they have only the softening that comes from swelling. The modes are grouped by frequency, and their Grüneisen parameters are weighted by heat capacity. Those, the thermal pressures and any compliances are at the volume of 0 K with zero-point motion, and the mean coefficient is the thermal pressure over three times the modulus there.", "Wavevectors q are in the reciprocal axes of the conventional cell.", "The remaining notes are on the crystal's structure and ground state.", "r²SCAN puts Cu's and Ag's filled d levels too high, so such a compound's gap is typically 0.6 to 1.1 eV too narrow, and can close."], "caution": "Some of these results are doubtful; see the notes after them.", "values": {"mean_linear_expansion_at_300_K_1e-6_per_K": 21, "expansion_by_axis_at_300_K_1e-6_per_K": {"a": 26, "b": 26, "c": 12.3}, "thermal_pressure_by_axis_at_300_K_MPa_per_K": {"a": 3.7, "b": 3.7, "c": 2.8}, "compliances_at_0_K_per_TPa": {"S11 + S12": 14.3, "S13": -9.53, "S33": 29.2}, "mean_linear_expansion_by_temperature_1e-6_per_K": {"100 K": 17.2, "200 K": 20, "300 K": 21, "400 K": 22, "500 K": 22, "700 K": 22, "1000 K": null, "1300 K": null}, "mean_linear_expansion_from_300_to_1000_K_1e-6_per_K": null, "fully_quasi_harmonic_expansion_at_300_K_1e-6_per_K": null, "mean_gruneisen_parameter_at_300_K": 1.84, "mean_frequency_by_third_of_the_modes_cm-1": {"lowest": 55, "middle": 114, "highest": 209}, "gruneisen_parameter_by_third_of_the_modes": {"lowest": 2.2, "middle": 1.9, "highest": 1.5}, "part_of_mean_expansion_by_third_of_the_modes_1e-6_per_K": {"lowest": 8.6, "middle": 7.2, "highest": 5.4}, "thermal_pressure_at_300_K_MPa_per_K": 3.2, "zero_point_swelling_percent_of_volume": 0.54, "volume_at_300_K_Å3_per_atom": 22.95, "density_at_300_K_g_per_cm3": 6.21, "static_bulk_modulus_GPa": 52, "bulk_modulus_at_0_K_GPa": 51, "bulk_modulus_at_300_K_GPa": 48, "heat_capacity_at_constant_pressure_at_300_K_J_per_K_mol_atoms": 24.8, "specific_heat_at_300_K_J_per_g_K": 0.29, "calculated_wavevectors": [{"at": "q = (0, 0, 1/4)", "percent_of_zone": 6.2, "modes_as_cm-1_and_gruneisen_parameter": [[18, 2.3], [18, 2.3], [27, 1.6], [43, 2.9], [43, 2.9], [59, 2.8], [59, 2.8], [67, 2.7], [73, 1.7], [80, 2.1], [80, 2.1], [100, 3.1], [100, 3.1], [123, 1.3], [131, 2.5], [131, 2.5], [152, 1.1], [157, 1.0], [199, 1.84], [199, 1.84], [204, 1.65], [245, 1.25], [245, 1.25], [336, 0.92]]}, {"at": "q = (1/4, 0, 1/4)", "percent_of_zone": 25.0, "modes_as_cm-1_and_gruneisen_parameter": [[34, 2.6], [37, 1.3], [42, 1.2], [50, 2.4], [60, 2.8], [60, 2.5], [64, 2.5], [64, 2.1], [77, 1.7], [81, 1.8], [100, 3.2], [107, 1.7], [117, 1.4], [123, 2.0], [125, 2.5], [132, 1.9], [147, 1.9], [152, 1.4], [205, 1.62], [206, 1.74], [234, 1.25], [239, 1.32], [241, 1.21], [265, 1.18]]}, {"at": "q = (1/2, 0, 1/4)", "percent_of_zone": 12.5, "modes_as_cm-1_and_gruneisen_parameter": [[48, 3.0], [48, 3.0], [51, 1.0], [51, 1.0], [60, 2.7], [60, 2.7], [73, 1.9], [73, 1.9], [74, 1.4], [74, 1.4], [110, 2.8], [110, 2.8], [124, 2.1], [124, 2.1], [135, 1.4], [135, 1.4], [151, 1.6], [151, 1.6], [215, 1.46], [215, 1.46], [223, 1.52], [223, 1.52], [252, 1.15], [252, 1.15]]}, {"at": "q = (1/4, 1/4, 1/4)", "percent_of_zone": 25.0, "modes_as_cm-1_and_gruneisen_parameter": [[40, 2.9], [44, 1.3], [48, 1.5], [55, 2.6], [59, 2.7], [60, 2.4], [64, 1.8], [71, 1.6], [82, 1.7], [99, 1.7], [107, 1.1], [119, 1.6], [122, 2.5], [124, 2.2], [131, 1.8], [139, 1.9], [145, 1.8], [147, 1.4], [192, 1.84], [206, 1.71], [218, 1.47], [229, 1.36], [261, 1.1], [268, 1.12]]}, {"at": "q = (1/2, 1/4, 1/4)", "percent_of_zone": 25.0, "modes_as_cm-1_and_gruneisen_parameter": [[48, 3.0], [48, 3.0], [53, 1.6], [53, 1.6], [57, 2.4], [57, 2.4], [75, 1.4], [75, 1.4], [87, 1.3], [87, 1.3], [125, 1.7], [125, 1.7], [130, 2.0], [130, 2.0], [136, 1.7], [136, 1.7], [148, 1.6], [148, 1.6], [198, 1.71], [198, 1.71], [213, 1.64], [213, 1.64], [271, 1.06], [271, 1.06]]}, {"at": "q = (1/2, 1/2, 1/4)", "percent_of_zone": 6.2, "modes_as_cm-1_and_gruneisen_parameter": [[44, 3.3], [44, 3.3], [56, 2.2], [56, 2.2], [57, 2.0], [57, 2.0], [81, 1.4], [81, 1.4], [91, 0.9], [91, 0.9], [128, 0.9], [128, 0.9], [138, 2.1], [138, 2.1], [142, 1.9], [142, 1.9], [147, 1.7], [147, 1.7], [184, 1.92], [184, 1.92], [208, 1.75], [208, 1.75], [280, 1.03], [280, 1.03]]}]}, "structure": {"origin_choice": 2, "cell": {"a": 4.354, "c": 9.489}, "sites": [["Ag", "2a", 0.75, 0.25, 0], ["Ba", "2c", 0.25, 0.25, 0.3411], ["Se", "2c", 0.25, 0.25, 0.8185], ["F", "2b", 0.75, 0.25, 0.5]], "relaxed_in": "r²SCAN", "starting_structure": "a calculated one from the Materials Project"}, "ground_state": {"method": "r²SCAN", "program": "dft", "energy_above_hull_meV_per_atom": 0, "magnetic_order": "none"}, "notes_on_the_results": {"notes": ["As a check, a set that samples the zone more coarsely (2 special wavevectors, in supercells of up to 32 atoms) gives a mean coefficient of 21.1 × 10⁻⁶/K and a mean Grüneisen parameter of 1.83, both at 300 K. Along an axis the two sets' coefficients differ by up to 0.7 × 10⁻⁶/K. Both sets were chosen by the learned potentials PET-OMAD and PET-MAD, which give 24.1 and 18.5 × 10⁻⁶/K for the mean coefficient at 300 K, on structures that the potentials relaxed and DFT didn't.", "By 1000 K its length along an axis has changed by over 1.7%, beyond which this first-order theory isn't trusted. At face value, and if the crystal stays solid, its mean coefficients in 10⁻⁶/K are 21.9 at 1000 K, 21.9 at 1300 K and an average of 21.7 from 300 to 1000 K, none of which is counted as a result.", "The full quasi-harmonic approximation, which lets the crystal soften as it swells, gives 24.6 × 10⁻⁶/K, which differs by over 15%, and so isn't counted as a result. In our test on alkali halides it was 30 to 60% above measurement in PBEsol, and 10 to 25% in r²SCAN, while the first-order value was within 10% in both. Here the full approximation takes each frequency as a straight line in the strain. In our test on seven cubic crystals, a fifth to a third of its rise over the first-order value came from that simplification.", "In the coarser set of wavevectors, the Grüneisen parameters of the groups of modes differ by up to 0.07, and their mean frequencies by up to 1%.", "No mode at these wavevectors has a negative Grüneisen parameter.", "In DFT the crystal has no imaginary mode at the wavevectors that were calculated for these numbers, near the volume that zero-point motion gives it. It is stable throughout the zone in the learned potentials PET-OMAD, PET-MAD and PET-OMat, on structures that the potentials relaxed and DFT didn't.", "A separate calculation of its harmonic spectrum, by frozen waves, found no imaginary mode at its own wavevectors."]}, "run_times": {"this_property": ["The learned potential PET-OMAD, relaxation, and quasi-harmonic phonons in supercells (8-atom unit cell): 3.4 min on 4 vCPUs (AMD EPYC).", "The learned potential PET-MAD, relaxation, and quasi-harmonic phonons in supercells (8-atom unit cell): 4.0 min on 4 vCPUs (AMD EPYC).", "The learned potential PET-OMat, relaxation, and quasi-harmonic phonons in supercells (8-atom unit cell): 3.3 min on 4 vCPUs (AMD EPYC).", "r²SCAN single point (8 atoms, 128 k-points): 14 s on 4 vCPUs (AMD EPYC).", "r²SCAN single point, 13 runs (8 atoms, 128 k-points): 7 to 10 s each on 4 vCPUs, summing to 1.7 min.", "r²SCAN single point, 148 runs (32 atoms): from 19 s (32 k-points) to 58 s (48 k-points) on 16 vCPUs, summing to 90 min.", "Together these used 25 vCPU-hours."]}}